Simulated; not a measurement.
{"formula": "Y6NiRu5", "space_group": "Cmmm", "property": "electric field gradients and quadrupole couplings", "method": {"name": "r²SCAN", "program": "our DFT code", "known_error": "In our tests on 74 crystals, none a known magnet or with a U, 83 quadrupole couplings lay typically 10% from the measured ones, but small ones can be far off, and in four salts with nearly degenerate d orbitals Fe's Mössbauer splittings were mostly 1.6 to 3 times too large."}, "notes": ["The gradients are for atoms at rest. Vzz is the tensor's principal value of largest size. A coupling is the size of eQVzz/h, for the isotope's tabulated quadrupole moment Q (Stone, IAEA, INDC(NDS)-0833, 2021). A site's number counts its element's sites in the structure's order.", "The gradient at Ni is less sure than the known error says. In our repeats of gradients over 0.3 × 10²¹ V/m² that passed our other checks, our DFT code's and VASP's sizes differed by over a quarter at 17 of 48 sites of Ni and 12 of 44 of Ir, against 4% of all others.", "The gradients are those of the magnetic state, whose order, uneven filling of the orbitals or slight distortion can give a site a gradient or an asymmetry that the structure's symmetry forbids. Where it makes a site's atoms differ, the largest is given. An NQR line leaves out the hyperfine field of that order, which would split it."], "caution": "Some of these results are doubtful; see the notes after them.", "structure": {"cell": {"a": 4.795, "b": 14.355, "c": 6.791}, "sites": [["Y", "4k", 0, 0, 0.2517], ["Y", "8n", 0, 0.3326, 0.2511], ["Ni", "2b", 0.5, 0, 0], ["Ru", "2c", 0.5, 0, 0.5], ["Ru", "4i", 0, 0.1655, 0], ["Ru", "4j", 0, 0.1661, 0.5]], "relaxed_in": "r²SCAN", "starting_structure": "a calculated one from the Alexandria database"}, "values": {"sites": {"Y1": {"Vzz_1e21_V_per_m2": 1.1, "asymmetry": 0.05}, "Y2": {"Vzz_1e21_V_per_m2": 0.67, "asymmetry": 0.09}, "Ni": {"Vzz_1e21_V_per_m2": 0.63, "asymmetry": 0.49, "Vzz_axis": "along c", "isotope": "61Ni", "quadrupole_coupling_size_MHz": 2.46, "highest_NQR_line_MHz": 1.28}, "Ru1": {"Vzz_1e21_V_per_m2": 3.91, "asymmetry": 0.15, "isotope": "101Ru", "quadrupole_coupling_size_MHz": 43.4, "highest_NQR_line_MHz": 13.0}, "Ru2": {"Vzz_1e21_V_per_m2": -1.6, "asymmetry": 0.17, "isotope": "101Ru", "quadrupole_coupling_size_MHz": 17.8, "highest_NQR_line_MHz": 5.32}, "Ru3": {"Vzz_1e21_V_per_m2": null}}}, "ground_state": {"method": "r²SCAN", "program": "our DFT code", "energy_above_hull_meV_per_atom": 24, "magnetic_order": "antiferromagnetic", "kind_of_order_is_decided_in_this_method": false}, "notes_on_the_results": {"notes": ["In 10²¹ V/m², Vzz comes out as −0.12 (asymmetry 0.64) at Ru3. That isn't given as a value, since it changes much with the k-points.", "At Ni, a coarser mesh of k-points changes the gradient by 9%.", "By Löwdin's projections, Ni's d orbitals hold 8.86 electrons, and dxy + dx²−y² − (dxz + dyz)/2 − dz² is 0.00, with z along the axis of Vzz. These counts move charge from anions to cations, so they compare only between sites with like neighbours, and to about 0.03 electron. A positive imbalance makes Vzz more positive, but uneven p orbitals, which aren't counted, often outweigh it.", "At Y1, Y2, Ru1 and Ru2, a coarser mesh of k-points may change the gradient by up to a quarter, or by 0.04 × 10²¹ V/m² where it is small.", "The remaining notes are on the crystal's structure and ground state.", "The magnetic order is undecided, since the lowest states are too close to rank with confidence. DFT often gives a metal weak moments that the real one lacks, so this one's may not be real."]}, "run_times": {"this_property": ["Our DFT code, r²SCAN single point with electric field gradients, 2 runs (24 atoms, spin-polarised): 1.9 min (200 k-points) and 3.3 min (420 k-points) on 16 vCPUs (AMD EPYC).", "Our DFT code, r²SCAN single point (24 atoms, 192 k-points, spin-polarised): 2.5 min on 16 vCPUs (AMD EPYC).", "Together these used 2.0 vCPU-hours."]}}